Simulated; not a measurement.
{"formula": "C30H24MnN4O8", "space_group": "P-1", "property": "Bader charges", "method": {"name": "r²SCAN+rVV10, with Bader's analysis of the density", "program": "our DFT code", "known_error": "In our tests on over 100 crystals, our DFT code's and VASP's mean charges of an element differed by 0.01 e in the median, and by about 0.3 e at most, in perchlorates, where our DFT code's match a calculation with all the electrons."}, "notes": ["Sites are numbered by element in the order of the structure's list, and are given only where an element's atoms differ by 0.05 e or more.", "A Bader charge is not an oxidation state: in a salt it's usually smaller, and in an alloy it also counts how the atoms share the space.", "Our own script averages the atoms' charges, and gives any maximum of the density on a bond between two like atoms of a non-metal or metalloid to those atoms.", "The remaining notes are on the crystal's structure and ground state.", "Without a U, the gap in r²SCAN+rVV10 of a compound with moments on an open d shell can be several times too narrow.", "r²SCAN+rVV10 can choose the wrong magnetic order, or give one to a crystal that really has none."], "caution": "The crystal's structure or ground state is in some doubt; see the notes after the results.", "structure": {"cell": {"a": 8.346, "b": 9.585, "c": 9.482, "alpha": 105.57, "beta": 103.68, "gamma": 109.32}, "sites": [["N", "2i", 0.0108, 0.816, 0.8056], ["N", "2i", 0.1848, 0.9235, 0.4687], ["H", "2i", 0.0654, 0.7341, 0.1712], ["H", "2i", 0.0669, 0.9209, 0.4016], ["H", "2i", 0.1683, 0.158, 0.3652], ["H", "2i", 0.1866, 0.1765, 0.8526], ["H", "2i", 0.1869, 0.3747, 0.5834], ["H", "2i", 0.1963, 0.5548, 0.7538], ["H", "2i", 0.192, 0.7727, 0.9575], ["H", "2i", 0.1742, 0.5304, 0.0667], ["H", "2i", 0.2851, 0.237, 0.0362], ["H", "2i", 0.412, 0.493, 0.2445], ["H", "2i", 0.4474, 0.085, 0.8487], ["H", "2i", 0.4602, 0.3438, 0.4723], ["Mn", "1a", 0, 0, 0], ["C", "2i", 0.0019, 0.5654, 0.5636], ["C", "2i", 0.0916, 0.2266, 0.3438], ["C", "2i", 0.101, 0.3495, 0.4663], ["C", "2i", 0.1093, 0.6113, 0.7198], ["C", "2i", 0.1094, 0.735, 0.8355], ["C", "2i", 0.1701, 0.7172, 0.248], ["C", "2i", 0.2322, 0.6051, 0.1906], ["C", "2i", 0.2491, 0.0207, 0.6229], ["C", "2i", 0.2453, 0.8121, 0.4082], ["C", "2i", 0.3671, 0.5835, 0.2907], ["C", "2i", 0.382, 0.7928, 0.511], ["C", "2i", 0.3935, 0.0066, 0.7263], ["C", "2i", 0.4055, 0.1272, 0.2118], ["C", "2i", 0.4395, 0.6755, 0.4488], ["C", "2i", 0.454, 0.8941, 0.6736], ["O", "2i", 0.167, 0.204, 0.9533], ["O", "2i", 0.1783, 0.1139, 0.6663], ["O", "2i", 0.2459, 0.0177, 0.1559], ["O", "2i", 0.4584, 0.2503, 0.1819]], "relaxed_in": "r²SCAN+rVV10", "starting_structure": "a measured one from the Crystallography Open Database"}, "values": {"mean_charges_e": {"N": -1.36, "H": 0.21, "Mn": 1.56, "C": 0.3, "O": -1.28}, "charges_of_unlike_sites_e": {"H1": 0.1, "H2": 0.51, "H3": 0.08, "H4": 0.64, "H5": 0.08, "H6": 0.08, "H7": 0.09, "H8": 0.06, "H9": 0.63, "H10": 0.08, "H11": 0.08, "H12": 0.06, "C1": 0.0, "C2": 0.54, "C3": -0.02, "C4": 0.0, "C5": 0.54, "C6": -0.01, "C7": -0.03, "C8": 1.4, "C9": 0.43, "C10": -0.02, "C11": 0.01, "C12": 0.0, "C13": 1.77, "C14": -0.04, "C15": -0.04}, "mean_basin_volumes_Å3": {"N": 13.1, "H": 5.3, "Mn": 10.2, "C": 9.5, "O": 17.2}}, "ground_state": {"method": "r²SCAN+rVV10", "program": "our DFT code", "energy_above_hull_meV_per_atom": 171, "magnetic_order": "ferromagnetic", "kind_of_order_is_decided_in_this_method": false}, "notes_on_the_results": {"notes": ["The basins leave out 5% of the cell, where the density is under 0.001 electrons per bohr³.", "The remaining notes are on the crystal's structure and ground state.", "Its volume ends 5% smaller than in the measured structure from which it began. The calculation leaves out thermal and zero-point expansion.", "The magnetic order is undecided, since the lowest states are too close to rank with confidence. The spins lie 8.3 Å or more apart and hardly couple, so they would be paramagnetic at all but the lowest temperatures."]}, "run_times": {"this_property": ["Our DFT code, r²SCAN+rVV10 single point with Bader charges (67 atoms, 80 k-points, spin-polarised): 2.5 min on 16 vCPUs (AMD EPYC)."]}}